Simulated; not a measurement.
{"formula": "In12Ga2Sn5", "space_group": "C2/m", "property": "relaxed structure and formation energy", "method": {"name": "r²SCAN", "program": "dft", "known_error": "On alloys and other crystals with few anions or none in our tests, it missed measured formation enthalpies by 0.05 eV per atom and volumes by 1.5% on average. Its competing phases and elements may have used any of our builds. Put on one zero, their energies agreed within 0.13 meV per atom in nine of ten, but about one magnetic run in fifty ended in another state."}, "notes": ["The hull is built from a list of measured and predicted phases of these elements, in the same method. Most of those were relaxed by a learned potential and then loosely by DFT, which in a few left the potential's cell as it was.", "The states at the Fermi level are averaged over about 0.1 eV.", "A label such as In1 counts that element's sites, in the structure's order.", "The formation energy is relative to tetragonal In, α-Ga and grey Sn.", "Our list of phases has no other structure of this formula, so none was compared.", "r²SCAN puts grey tin, the reference for Sn, about 0.1 eV per atom too far below white tin, the metal (against the real difference in Mehl et al., arXiv:2010.07168). So a metal's formation energy can be about 0.1 eV too high for each Sn atom, as our fit to measured intermetallics also finds, with a wide scatter. That changes its energy above the hull only where elemental Sn is a competing phase."], "structure": {"cell": {"a": 15.967, "b": 7.233, "c": 8.91, "beta": 98.83}, "sites": [["In", "4i", 0.04, 0, 0.1871], ["In", "4i", 0.475, 0, 0.3096], ["In", "8j", 0.1475, 0.2747, 0.4811], ["In", "8j", 0.1617, 0.2098, 0.8789], ["Ga", "4g", 0, 0.3142, 0], ["Sn", "2c", 0, 0, 0.5], ["Sn", "4i", 0.2335, 0, 0.2724], ["Sn", "4i", 0.3472, 0, 0.8428]], "relaxed_in": "r²SCAN", "before_relaxation": {"source": "a calculated one from the Alexandria database", "space_group": "C2/m", "cell": {"a": 16.275, "b": 7.052, "c": 9.179, "beta": 99.44}, "sites": [["In", "4i", 0.0358, 0, 0.192], ["In", "4i", 0.4793, 0, 0.3146], ["In", "8j", 0.153, 0.2654, 0.496], ["In", "8j", 0.1591, 0.2153, 0.8895], ["Ga", "4g", 0, 0.316, 0], ["Sn", "2c", 0, 0, 0.5], ["Sn", "4i", 0.2268, 0, 0.2463], ["Sn", "4i", 0.3403, 0, 0.8267]]}}, "values": {"formation_energy_eV_per_atom": 0.079, "energy_above_hull_meV_per_atom": 91, "cohesive_energy_eV_per_atom": 2.59, "band_gap_eV": 0.0, "states_at_fermi_level_per_eV_per_atom": 0.47, "unenhanced_sommerfeld_coefficient_mJ_per_K2_per_mol_of_atoms": 1.11, "density_g_per_cm3": 6.89, "volume_Å3_per_atom": 26.76, "magnetic_order": "none", "formation_energy_with_spin_orbit_eV_per_atom": 0.079, "band_gap_with_spin_orbit_eV": 0.0, "states_at_fermi_level_with_spin_orbit_per_eV_per_atom": 0.47, "dimensions_of_bonding": 3, "is_polar": false, "nearest_neighbours_Å": {"Ga–Ga": 2.69, "In–Ga": 2.83, "Ga–Sn": 2.95, "In–Sn": 2.95, "In–In": 3.04}, "neighbours": {"In1": "2 Ga at 2.83 Å, 2 Sn at 2.95 and 3.07 Å and 5 In (1 at 3.38, 2 at 3.52 and 2 at 3.53 Å)", "In2": "2 Ga at 3.15 Å, 7 In (2 at 3.30, 2 at 3.33 and 3 at 3.36 Å) and 1 Sn at 3.33 Å", "In3": "4 Sn at 3.10 to 3.33 Å and 6 In at 3.26 to 3.55 Å", "In4": "5 In at 3.04 to 3.55 Å, 1 Ga at 3.04 Å and 3 Sn (1 at 3.12, 1 at 3.27 and 1 at 3.39 Å)", "Ga": "1 Ga at 2.69 Å, 6 In (2 at 2.83, 2 at 3.04 and 2 at 3.15 Å) and 2 Sn at 2.95 Å", "Sn1": "6 In (2 at 2.95 and 4 at 3.10 Å)", "Sn2": "7 In at 3.07 to 3.17 Å", "Sn3": "2 Ga at 2.95 Å (54° apart) and 7 In (2 at 3.27, 3 at 3.33 and 2 at 3.39 Å)"}, "shortest_distances_of_other_pairs_Å": {"Sn–Sn": 3.92}, "lowest_mixture_of_other_formulas": [{"formula": "In", "space_group": "Cmce", "share_of_atoms": 0.632, "formation_energy_eV_per_atom": -0.019, "lies_below_the_elements_reference": true, "structure_is_by_analogy": true}, {"formula": "Sn", "share_of_atoms": 0.263}, {"formula": "Ga", "share_of_atoms": 0.105}], "energy_above_that_mixture_meV_per_atom": 91}, "notes_on_the_results": {"notes": ["DFT reaches this structure both by itself and after a learned potential has taken the relaxation's first steps. No distortion of lower symmetry was looked for, except any that an order of spins or orbitals brings, so the crystal may be unstable against one.", "The values with spin–orbit coupling rest on a further run, with no atom moved. All the others leave it out. The coupling's change in the states at the Fermi level is only rough, above all near a band's edge, since its tetrahedra aren't corrected for the bands' curvature.", "No moments survive from a start with parallel spins."]}, "run_times": {"relaxation_and_ground_state": ["The learned potential PET-MAD, first guess at the structure, which DFT may not use (19 atoms): 10 s on 4 vCPUs (AMD EPYC).", "r²SCAN single point, 2 runs (19 atoms, 24 k-points, spin-polarised): 41 to 42 s each on 4 vCPUs (Intel Xeon).", "r²SCAN single point, 5 runs (19 atoms): from 7 s (72 k-points, light settings) to 27 s (192 k-points) on 16 vCPUs (Intel Xeon), summing to 80 s.", "r²SCAN relaxation, 5 runs (19 atoms): from 23 s (36 k-points, 9 steps) to 91 s (192 k-points, 9 steps) on 16 vCPUs (Intel Xeon), summing to 3.7 min.", "r²SCAN single point with band energies (19 atoms, 100 k-points, bands at 168 k-points): 53 s on 16 vCPUs (Intel Xeon).", "r²SCAN single point with density of states (19 atoms, 48 k-points, 384-point k-mesh for the density of states): 17 s on 16 vCPUs (AMD EPYC).", "r²SCAN+SOC single point with density of states (19 atoms, 48 k-points, 384-point k-mesh for the density of states): 65 s on 16 vCPUs (Intel Xeon).", "Together these used 2.0 vCPU-hours."]}}